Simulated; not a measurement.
{"formula": "Sr2AgIn12", "space_group": "P4/nbm", "property": "relaxed structure and formation energy", "method": {"name": "r²SCAN", "program": "dft", "known_error": "On alloys and other crystals with few anions or none in our tests, it missed measured formation enthalpies by 0.05 eV per atom and volumes by 1.5% on average. Its competing phases and elements may have used any of our builds. Put on one zero, their energies agreed within 0.13 meV per atom in nine of ten, but about one magnetic run in fifty ended in another state."}, "notes": ["A learned potential took the relaxation's first steps, and DFT finished it. No distortion of lower symmetry was looked for, except any that an order of spins or orbitals brings, so the crystal may be unstable against one.", "The hull is built from a list of measured and predicted phases of these elements, in the same method. Most of those were relaxed by a learned potential and then loosely by DFT, which in a few left the potential's cell as it was.", "In our tests the cohesive energies of 22 transition metals missed by 0.4 eV per atom on average, and a compound carries its elements' errors in proportion.", "The states at the Fermi level are averaged over about 0.1 eV.", "A label such as In1 counts that element's sites, in the structure's order.", "The formation energy is relative to fcc Sr (ferromagnetic in r²SCAN, unlike the real metal; the moments lower that metal by about 8 meV per Sr atom), fcc Ag and tetragonal In.", "Our list of phases has no other structure of this formula, so none was compared."], "values": {"formation_energy_eV_per_atom": -0.295, "energy_above_hull_meV_per_atom": 0, "cohesive_energy_eV_per_atom": 2.65, "band_gap_eV": 0.0, "states_at_fermi_level_per_eV_per_atom": 0.36, "unenhanced_sommerfeld_coefficient_mJ_per_K2_per_mol_of_atoms": 0.85, "density_g_per_cm3": 6.65, "volume_Å3_per_atom": 27.63, "magnetic_order": "none", "dimensions_of_bonding": 3, "is_polar": false, "nearest_neighbours_Å": {"In–In": 2.81, "Ag–In": 2.87, "Sr–In": 3.6}, "neighbours": {"Sr": "14 In at 3.60 to 3.81 Å", "Ag": "8 In at 2.87 Å [cube]", "In1": "5 In (1 at 2.81 and 4 at 2.96 Å) and 4 Sr at 3.61 Å", "In2": "5 In (1 at 2.81 and 4 at 2.98 Å) and 4 Sr at 3.81 Å", "In3": "2 Ag at 2.87 Å, 7 In (2 at 2.96, 1 at 3.07 and 4 at 3.43 Å) and 2 Sr at 3.73 Å", "In4": "10 In at 2.92 to 3.61 Å and 1 Sr at 3.60 Å"}, "lowest_mixture_of_other_formulas": [{"formula": "SrAgIn6", "space_group": "P4/mmm", "share_of_atoms": 0.533, "formation_energy_eV_per_atom": -0.279, "structure_is_from": "Alexandria"}, {"formula": "SrIn6", "space_group": "P4/nbm", "share_of_atoms": 0.467, "formation_energy_eV_per_atom": -0.297, "structure_is_from": "Alexandria"}], "energy_above_that_mixture_meV_per_atom": -8}, "structure": {"origin_choice": 2, "cell": {"a": 6.862, "c": 17.606}, "sites": [["Sr", "4h", 0.75, 0.25, 0.2481], ["Ag", "2c", 0.75, 0.25, 0], ["In", "4g", 0.25, 0.25, 0.1834], ["In", "4g", 0.25, 0.25, 0.3428], ["In", "8m", 0, 1, 0.0871], ["In", "8m", 0.0809, 0.9191, 0.57]], "relaxed_in": "r²SCAN", "before_relaxation": {"source": "a calculated one from the Alexandria database", "space_group": "P4/nbm", "origin_choice": 2, "cell": {"a": 6.967, "c": 17.604}, "sites": [["Sr", "4h", 0.75, 0.25, 0.2455], ["Ag", "2c", 0.75, 0.25, 0], ["In", "4g", 0.25, 0.25, 0.184], ["In", "4g", 0.25, 0.25, 0.3447], ["In", "8m", 0.0001, 0.9999, 0.0871], ["In", "8m", 0.0841, 0.9159, 0.5695]]}}, "notes_on_the_results": {"notes": ["The relaxed crystal is itself among the listed phases, one from Alexandria.", "No moments survive from a start with parallel spins."]}, "run_times": {"relaxation_and_ground_state": ["The learned potential PET-MAD, first guess at the structure, which DFT may not use (30 atoms): 22 s on 4 vCPUs (AMD EPYC).", "r²SCAN single point, 2 runs (30 atoms): 14 s (36 k-points, light settings) and 23 s (16 k-points, spin-polarised) on 4 vCPUs (AMD EPYC).", "r²SCAN single point, 2 runs (30 atoms): 10 s (100 k-points) and 10 s (36 k-points, spin-polarised, light settings) on 16 vCPUs (AMD EPYC).", "r²SCAN relaxation (30 atoms, 64 k-points, 5 steps): 16 s on 16 vCPUs (AMD EPYC).", "r²SCAN single point with band energies (30 atoms, 64 k-points, bands at 40 k-points): 24 s on 16 vCPUs (AMD EPYC).", "Together these used 20 vCPU-minutes."]}}